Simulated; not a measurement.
{"formula": "Cs3TiCl6", "space_group": "C2/c", "property": "Bader charges", "method": {"name": "r²SCAN+U+rVV10 (U = 1.4 eV on Ti), with Bader's analysis of the density", "program": "our DFT code", "known_error": "In our tests on over 100 crystals, our DFT code's and VASP's mean charges of an element differed by 0.01 e in the median, and by about 0.3 e at most, in perchlorates, where our DFT code's match a calculation with all the electrons."}, "notes": ["A Bader charge is not an oxidation state: in a salt it's usually smaller, and in an alloy it also counts how the atoms share the space.", "Our own script averages the atoms' charges, and gives any maximum of the density on a bond between two like atoms of a non-metal or metalloid to those atoms.", "The remaining notes are on the crystal's structure and ground state.", "In our tests on five chlorides and bromides, the gap in r²SCAN with a U was up to 1.5 eV too narrow.", "r²SCAN+U+rVV10 can choose the wrong magnetic order, or give one to a crystal that really has none.", "A U can give moments to a compound with one d electron that really has none, as it does the metal SrVO₃, and VO₂, whose ions really pair."], "caution": "The crystal's structure or ground state is in some doubt; see the notes after the results.", "structure": {"cell": {"a": 26.255, "b": 7.906, "c": 12.581, "beta": 100.24}, "sites": [["Cs", "8f", 0.0519, 0.2544, 0.931], ["Cs", "8f", 0.1531, 0.3158, 0.6452], ["Cs", "8f", 0.162, 0.19, 0.298], ["Ti", "4c", 0.25, 0.25, 0], ["Ti", "4e", 0, 0.2212, 0.25], ["Cl", "8f", 0.053, 0.4458, 0.1868], ["Cl", "8f", 0.053, 0.0052, 0.6865], ["Cl", "8f", 0.0548, 0.2239, 0.4247], ["Cl", "8f", 0.1772, 0.4347, 0.9225], ["Cl", "8f", 0.185, 0.0502, 0.0358], ["Cl", "8f", 0.2497, 0.1188, 0.8226]], "relaxed_in": "r²SCAN+U+rVV10 (U = 1.4 eV on Ti)", "starting_structure": "a calculated one from the Materials Cloud three-dimensional crystals database, as copied in the data set Massive Atomic Diversity"}, "values": {"mean_charges_e": {"Cs": 0.87, "Ti": 1.94, "Cl": -0.76}, "mean_basin_volumes_Å3": {"Cs": 37.4, "Ti": 9.6, "Cl": 32.6}}, "ground_state": {"method": "r²SCAN+U+rVV10", "program": "our DFT code", "energy_above_hull_meV_per_atom": 0, "magnetic_order": "ferromagnetic", "kind_of_order_is_decided_in_this_method": false}, "notes_on_the_results": {"notes": ["The remaining notes are on the crystal's structure and ground state.", "The magnetic order is undecided, since the lowest states are too close to rank with confidence. The spins lie 7.2 Å or more apart and hardly couple, so they would be paramagnetic at all but the lowest temperatures."]}, "run_times": {"this_property": ["Our DFT code, r²SCAN+U+rVV10 single point with Bader charges (40 atoms, 48 k-points, spin-polarised): 3.2 min on 16 vCPUs (AMD EPYC)."]}}